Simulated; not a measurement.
{"formula": "Cs3MnH6", "space_group": "Fm-3m", "property": "magnetic ground state among collinear orders", "method": {"name": "r²SCAN", "program": "dft", "known_error": "On metals of V to Ni other than oxides and halides in our tests, it told rightly whether a magnet has a net moment or is an antiferromagnet in 82 of 96, made strong magnets' net moments 14% too large on average, and gave moments to 13 of 22 that have no magnetic order. Its competing phases and elements may have used any of our builds. Put on one zero, their energies agreed within 0.13 meV per atom in nine of ten, but about one magnetic run in fifty ended in another state."}, "notes": ["The moments are spins alone, and a site's is that within a sphere whose radius is about 0.4 of its atom's shortest bond.", "The polarisation is averaged over about 0.1 eV.", "r²SCAN can give a metal moments that are too large, or that the real one lacks, and can choose the wrong order."], "caution": "Some of these results are doubtful; see the notes after them.", "values": {"magnetic_order": "ferromagnetic", "kind_of_order_is_decided_in_this_method": true, "net_moment_μB_per_formula_unit": 4.0, "magnetisation_T": 0.23, "site_moments_μB": {"Mn": 3.0}, "spin_polarisation_at_fermi_level_percent": 99, "whole_band_gap_of_the_insulating_spin_eV": 3.58, "list_of_orders": [{"order": "parallel spins", "energy_meV_per_magnetic_atom": 0}, {"order": "spins opposed in 2/3 of the Mn–Mn pairs at 6.57 Å", "energy_meV_per_magnetic_atom": 7.5}, {"order": "spins opposed in half of the Mn–Mn pairs at 6.57 Å", "energy_meV_per_magnetic_atom": 119}]}, "structure": {"cell": {"a": 9.29}, "sites": [["Cs", "4a", 0, 0, 0], ["Cs", "8c", 0.25, 0.25, 0.25], ["Mn", "4b", 0.5, 0.5, 0.5], ["H", "24e", 0.3106, 0, 0]], "relaxed_in": "r²SCAN", "starting_structure": "a calculated one from the Alexandria database"}, "ground_state": {"method": "r²SCAN", "program": "dft", "energy_above_hull_meV_per_atom": 49}, "notes_on_the_results": {"notes": ["By their coarse meshes of k-points, the list's energies can be several meV off.", "This is the lowest state found from ten collinear starts. The list's distances and energies, per Mn, are from rougher runs with fewer k-points, on one structure close to the final one. With the two compared states relaxed and with the full k-points, the best other state lies 8.6 meV per Mn higher.", "It is a half-metal, with its gap in the minority spin."]}}